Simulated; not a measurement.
{"formula": "Li2Cu2US4", "space_group": "C2/m", "property": "electric field gradients and quadrupole couplings", "method": {"name": "r²SCAN", "program": "dft", "known_error": "In our tests on 74 crystals, none a known magnet or with a U, 83 quadrupole couplings lay typically 10% from the measured ones, but small ones can be far off, and in four salts with nearly degenerate d orbitals Fe's Mössbauer splittings were mostly 1.6 to 3 times too large."}, "notes": ["The gradients are for atoms at rest. Vzz is the tensor's principal value of largest size. A coupling is the size of eQVzz/h, for the isotope's tabulated quadrupole moment Q (Stone, IAEA, INDC(NDS)-0833, 2021). A site's number counts its element's sites in the structure's order.", "Spin–orbit coupling is left out, which can move the gradients at and beside U. In our tests it moved some heavy elements' by next to nothing, and Bi's in Bi₂Se₃ by over half.", "The gradients are those of the magnetic state, whose order, uneven filling of the orbitals or slight distortion can give a site a gradient or an asymmetry that the structure's symmetry forbids. Where it makes a site's atoms differ, the largest is given. An NQR line leaves out the hyperfine field of that order, which would split it.", "The remaining notes are on the crystal's structure and ground state.", "A partly filled 5f shell has several states in r²SCAN, and a calculation can end in one that is up to 0.1 eV per atom above the lowest, with another gap and another ranking of the magnetic orders.", "The ground state's moments on uranium are the spins alone, without the orbital moments that spin–orbit coupling brings. The real moments on uranium, and their order, may be quite different, or they may vanish.", "r²SCAN puts the filled 5f levels of uranium too high and the empty ones too low, so the real gap may be much wider than r²SCAN's.", "The ground state's two gaps alone don't show whether spin–orbit coupling has inverted the bands.", "With spin–orbit coupling a gap in r²SCAN is usually too narrow, unless the bands are inverted, so it needn't be nearer the real one than the gap without.", "r²SCAN can choose the wrong magnetic order, or give one to a crystal that really has none."], "caution": "Some of these results are doubtful; see the notes after them.", "structure": {"cell": {"a": 13.805, "b": 3.777, "c": 7.549, "beta": 121.14}, "sites": [["Li", "4i", 0.141, 0, 0.7241], ["Cu", "4i", 0.3234, 0, 0.6157], ["U", "2a", 0, 0, 0], ["S", "4i", 0.2269, 0, 0.2528], ["S", "4i", 0.4848, 0, 0.2451]], "relaxed_in": "r²SCAN", "starting_structure": "a calculated one from the Alexandria database"}, "values": {"sites": {"Li": {"Vzz_1e21_V_per_m2": 0.179, "asymmetry": 0.15, "isotope": "7Li", "quadrupole_coupling_size_MHz": 0.174, "highest_NQR_line_MHz": 0.087}, "Cu": {"Vzz_1e21_V_per_m2": 0.37, "asymmetry": 0.97, "Vzz_axis": "towards a neighbouring S", "isotope": "63Cu", "quadrupole_coupling_size_MHz": 1.94, "highest_NQR_line_MHz": 1.11}, "U": {"Vzz_1e21_V_per_m2": null}, "S1": {"Vzz_1e21_V_per_m2": -4.8, "asymmetry": 0.47, "isotope": "33S", "quadrupole_coupling_size_MHz": 8.05, "highest_NQR_line_MHz": 4.17}, "S2": {"Vzz_1e21_V_per_m2": 5.06, "asymmetry": 0.15, "isotope": "33S", "quadrupole_coupling_size_MHz": 8.49, "highest_NQR_line_MHz": 4.26}}}, "ground_state": {"method": "r²SCAN", "program": "dft", "energy_above_hull_meV_per_atom": 24, "magnetic_order": "antiferromagnetic"}, "notes_on_the_results": {"notes": ["In 10²¹ V/m², Vzz comes out as +16.3 (asymmetry 0.23) at U. That isn't given as a value, since the f shell may be partly filled, and this calculation can't be relied on for which of its orbitals are filled.", "By Löwdin's projections, Cu's d orbitals hold 9.77 electrons, and dxy + dx²−y² − (dxz + dyz)/2 − dz² is +0.02, with z along the axis of Vzz. These counts move charge from anions to cations, so they compare only between sites with like neighbours, and to about 0.03 electron. A positive imbalance makes Vzz more positive, but uneven p orbitals, which aren't counted, often outweigh it.", "Where the asymmetry is near 1, Vzz's sign and axis say little."]}, "run_times": {"this_property": ["r²SCAN single point with electric field gradients (18 atoms, 120 k-points, spin-polarised): 54 s on 16 vCPUs (Intel Xeon).", "r²SCAN single point (18 atoms, 120 k-points, spin-polarised): 56 s on 16 vCPUs (Intel Xeon).", "Together these used 29 vCPU-minutes."]}}